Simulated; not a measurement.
{"fragment": "AlH2Cp", "formula": "AlC5H7", "abbreviations": {"Cp": "cyclopentadienyl, C5H5"}, "face": "IrAl(110)", "about": "Part of a network of reactions for the thermal atomic layer deposition of IrAl on itself. The slab was cut from the crystal at rev-vdW-DF2's lattice (a = 3.006 Å), and is 6.5 Å thick, with its lowest 50% of atoms held and Al and Ir outermost. In rev-vdW-DF2 it had the lowest surface energy, by only 1 to 3%, of 8 endings of 5 low-index faces that aren't polar, each in its smallest cell, at chemical potentials midway between those of the film's equilibria with its two neighbouring solids. In rev-vdW-DF2's tests of this slab with Cl, CO and an adatom, a finer k-mesh than the energies' moved an energy of adsorption by up to 0.04 eV (2.2%), a wider cell (where the site was the same) by 0.02 eV (1.0%), and more held layers by 0.08 eV (4.1%), where the percentages are of those energies' mean size.", "method": "Plane-wave PAW DFT. rev-vdW-DF2 made the structures and vibrations, from starts that learned potentials proposed, and r²SCAN+rVV10, optB88-vdW and RPBE are single points on those structures. optB88-vdW is close kin to rev-vdW-DF2, so their agreement shows little, and RPBE has no dispersion, so it binds large fragments too weakly. A star marks what is adsorbed. Each fragment is alone in its cell on a clean face, where a film that grows is crowded and rough. Energies are electronic, with no zero-point energy unless they say so. The slab is Al32Ir32, with its lowest 32 atoms held, in a cell of 1.02 nm² by 25 Å, with a dipole correction. Its k-mesh is 2×2 shifted for structures and 3×3 for energies, which are extrapolated from a Gaussian smearing of 0.2 eV. Each energy had a search for lower electronic states. rev-vdW-DF2's also tested for a magnet, and the other methods have spin only where it found one. Free molecules and solids were relaxed in rev-vdW-DF2 too, in cells and meshes of their own, and each method has one cutoff for them and the slab. Atoms count as bonded within 1.22 times the sum of their covalent radii plus 0.1 Å, and hollows of different stacking aren't told apart. Wavenumbers are with the slab held still, so by the reduced mass the stretch of a bond to one of its atoms is too low, by up to about half where that atom is much the lighter.", "search": "The learned potential PET-MAD relaxed 112 starts, which were made by docking it at random sites. It then tried 96 changes to the lowest. Another learned potential relaxed 144 more starts. DFT relaxed 4 of the proposed structures. Its state came from none of those searches' starts, but from a second search or a saddle's descent.", "known_errors": ["Against 9 binding energies of H, O and small molecules on Ru, Rh and Ir, derived from measurements, the mean absolute error was 0.33 eV (29% of the mean size) in rev-vdW-DF2, 0.49 (43%) in r²SCAN+rVV10, 0.33 (29%) in optB88-vdW and 0.29 (25%) in RPBE. In rev-vdW-DF2, all of them were too strong. RPBE's error is mostly that of NH₃ and two alkanes, which it binds too weakly or not at all. In rev-vdW-DF2, 7 differences between them of over 0.2 eV (0.61 on average) were 25% off, and 100% had the right sign. So rev-vdW-DF2 missed our pass mark (0.2 eV and 25%, with differences under 50% off and 85% right in sign). Trends between faces are barely tested. No measured case had a halogen, a precursor or a large ligand, or was on Mo or a compound.", "In all 26 whole reactions that were checked against tabulated enthalpies (of metal halides, carbonyls and RuO₄), all four methods put the way from the gaseous precursor to the film too far uphill, by a mean 1.6 to 1.9 eV a molecule (47% to 57% of the mean size). Their spread doesn't show this error, and how it's shared among the steps is unknown.", "A random 75 early fragments were searched again, about three times as hard and from another seed. In rev-vdW-DF2 that found a state over 0.1 eV lower (3% of a mean formation energy) in 6 of them, by at most 0.8 eV. The larger ones among them had had about 50 to 65 starts on PET-MAD, where later ones have 112."], "first_starts_that_became_something_else_on_PET-MAD": {"Al(Cp)* + 2 H*": 47, "AlH(Cp)* + H*": 37, "AlH(CpH)*": 2, "AlH2([CH]1[CH][CH]2[CH][CH]12)*": 1, "others": 1}, "adsorption_energy_eV": {"reaction": "AlH2Cp(g) → AlH2(Cp)*", "rev-vdW-DF2": -4.06, "r²SCAN+rVV10": -4.72, "optB88-vdW": -3.7, "RPBE": -2.56, "range": "2.16 eV, 57% of their mean size (1.02 eV without RPBE)", "signs": "agree"}, "formation_energy_eV": {"reaction": "Al(solid) + 5 CH4(g) → AlH2(Cp)* + 6.5 H2(g)", "rev-vdW-DF2": 2.53, "r²SCAN+rVV10": 2.69, "optB88-vdW": 2.7, "RPBE": 4.6, "range": "2.07 eV, 66% of their mean size (0.17 eV without RPBE)", "signs": "agree"}, "desorption": {"about": "Whole, by detailed balance with an ideal gas, assuming that every collision sticks with no barrier, on 15 sites a nm². It may react sooner. The adsorbate's atoms vibrate harmonically on a rigid slab, with imaginary modes and those under 50 cm⁻¹ raised to that, which understates the entropy of what is loosely bound.", "°C": [200, 300, 400], "rev-vdW-DF2_zero_point_change_on_adsorbing_eV": 0.03, "free_energy_of_adsorption_at_10_Pa_eV": {"rev-vdW-DF2": [-2.54, -2.22, -1.91], "r²SCAN+rVV10": [-3.2, -2.89, -2.58], "optB88-vdW": [-2.18, -1.87, -1.56], "RPBE": [-1.04, -0.73, -0.42]}, "log10_rate_constant_per_s": {"rev-vdW-DF2": [-23.1, -15.7, -10.5], "r²SCAN+rVV10": [-30.2, -21.5, -15.5], "optB88-vdW": [-19.3, -12.6, -7.8], "RPBE": [-7.2, -2.5, 0.7], "range": [23.0, 19.0, 16.2], "range_without_RPBE": [10.9, 8.9, 7.7]}}, "in_rev-vdW-DF2": {"bonded": "Al to 2 Al and 2 Ir; C to 1 Ir (×4); C to 1 Al; H to 1 Ir", "bonds_to_the_slab_Å": {"Al1–Ir(s)": [2.47, 2.64], "Al1–Al(s)": [2.6, 3.17], "C2–Ir(s)": [2.22], "C4–Ir(s)": [2.23], "C6–Ir(s)": [2.22], "C8–Al(s)": [2.31], "C10–Ir(s)": [2.22], "H12–Ir(s)": [1.65]}, "own_bonds_Å": {"C2–C4": 1.5, "C4–C6": 1.45, "Al1–C8": 2.18, "C6–C8": 1.52, "C2–C10": 1.45, "C8–C10": 1.52, "Al1–H13": 1.59}, "bader_charge_e": 0.09, "bader_charges_e": {"Al1": 2.11, "C2": -0.15, "C4": -0.16, "C6": -0.13, "C8": -0.7, "C10": -0.13}, "work_function_eV": {"clean": 5.22, "with_it": 4.49}, "d_band_centre_of_the_bonded_atoms_when_clean_eV": -1.69, "largest_move_of_a_slab_atom_Å": 0.15, "wavenumbers_cm-1": "144 164 169 245 249 286 298 334 388 393 472 522 584 611 693 738 751 858 862 871 915 926 960 967 997 1032 1036 1152 1215 1252 1299 1324 1855 1910 2860 3051 3054 3063 3071", "poses_and_their_eV_above_it_on_the_structures_mesh": [["Al to 2 Al and 2 Ir; C to 1 Ir (×4); C to 1 Al; H to 1 Ir", 0.0], ["Al to 2 Al and 1 Ir; C to 1 Ir (×3); C to 1 Al; C to 1 Al and 1 Ir; H to 1 Al", 1.37], ["Al to 1 Al and 1 Ir; C to 1 Ir; H to 1 Al", 2.08]], "structure_Å": "Al1 0.00 0.00 1.84; C2 4.17 -1.78 1.91; H3 5.14 -1.77 2.41; C4 3.33 -3.02 1.92; H5 3.69 -3.93 2.41; C6 1.94 -2.62 1.96; H7 1.20 -3.26 2.43; C8 1.85 -1.11 2.16; H9 1.61 -0.93 3.23; C10 3.28 -0.64 1.94; H11 3.59 0.29 2.41; H12 1.07 1.72 1.49; H13 -0.53 0.36 3.30; Al(s) -1.99 1.62 -0.02; Al(s) 1.50 -0.85 -0.10; Ir(s) 0.64 1.66 -0.10; Ir(s) -1.11 -0.85 -0.20; Ir(s) 4.10 -0.86 -0.11; Ir(s) 2.42 -3.28 -0.10"}, "notes_on_the_results": {"doubts": ["It is 1.37 eV higher in rev-vdW-DF2 in the lowest pose found with no bond past the usual limit.", "It has a ring that lies on the slab, and holds its Al by only one carbon, so it's well on the way to splitting."]}, "run_times": ["a search for a fragment's poses with the learned potential PET-MAD (77 atoms): 520 s on 16 vCPUs (Intel Xeon).", "relaxations with a learned potential, and not DFT (77 atoms): 22 s on one shared H100.", "rev-vdW-DF2 relaxation of a slab, 5 runs (64 to 77 atoms): 18 to 147 s each on 16 vCPUs (AMD EPYC).", "rev-vdW-DF2 single point on a slab, with a search for lower electronic states, 3 runs (64 to 77 atoms): 13 to 824 s each on 16 vCPUs (AMD EPYC, Intel Xeon).", "r²SCAN+rVV10 single point on a slab, with a search for lower electronic states, 2 runs (64 to 77 atoms): 79 to 91 s each on 16 vCPUs (AMD EPYC).", "optB88-vdW single point on a slab, with a search for lower electronic states, 2 runs (64 to 77 atoms): 30 to 52 s each on 16 vCPUs (AMD EPYC, Intel Xeon).", "RPBE single point on a slab, with a search for lower electronic states, 2 runs (64 to 77 atoms): 19 to 36 s each on 16 vCPUs (AMD EPYC).", "rev-vdW-DF2 force constants of an adsorbate by finite differences in the DFT code, 3 runs (77 atoms): 247 to 565 s each on 16 vCPUs (AMD EPYC, Intel Xeon)."]}